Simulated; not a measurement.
{"formula": "BN", "space_group": "F-43m", "property": "the thermal expansion, the Grüneisen parameter, and the volume and bulk modulus when warm", "method": {"name": "quasi-harmonic phonons, starting from the crystal as relaxed in r²SCAN", "program": "The DFT code; the learned potential PET-OMAD; the learned potential PET-MAD; the learned potential PET-OMat", "settings": {"functional": "PBEsol", "axes": false}, "run_in": "PBEsol", "by_quantity": ["bulk modulus: PBEsol, Reuss's bound at 300 K, on the crystal relaxed again in that", "Grüneisen parameter, linear thermal expansion: PBEsol, quasi-harmonic to first order, at 300 K, on the crystal relaxed again in that", "heat capacity: PBEsol, quasi-harmonic to first order, at constant pressure, with the electrons' part, if any, at 300 K, on the crystal relaxed again in that", "mean linear thermal expansion: PBEsol, quasi-harmonic to first order, on the crystal relaxed again in that"], "in_general": "Phonons at a few wavevectors are calculated with the crystal pulled and pushed, after relaxing it in the chosen functional. Grüneisen's relation gives the expansion, at the volume of 0 K. Further anharmonicity and magnetic disorder are left out. For 50 simple crystals at 300 K, PBEsol and r²SCAN were typically 5–10% off measurement, and one time in ten a quarter off (Adachi, 2009; Corruccini and Gniewek, 1961; others). The DFT code gives the forces and stresses. Our own scripts take the compliance and the phonons by finite differences, and sum over the modes. Learned potentials, on structures that they relaxed, usually guide the choice of wavevectors and swelling.", "caveats": ["Learned potentials only chose its wavevectors and screened its stability.", "This first-order formula was chosen here over the full quasi-harmonic one because it matched measured expansions better, and this crystal may have been among those compared."]}, "caution": "Some of these results are doubtful; see the notes after them.", "values": {"mean_linear_thermal_expansion_at_300_K_by_PBEsol_in_10⁻⁶/K": 1.8, "mean_linear_thermal_expansion_from_300_to_1000_K_by_PBEsol_in_10⁻⁶/K": 4.2, "mean_Grüneisen_parameter_at_300_K_by_PBEsol": 0.87, "thermal_pressure_coefficient_at_300_K_by_PBEsol_in_MPa/K": 1.99, "Reuss_bulk_modulus_at_300_K_by_PBEsol_in_GPa": "372.2 (and 386.0 at 0 K without vibrations)", "heat_capacity_at_constant_pressure_at_300_K_by_PBEsol_in_J/(K·mol_of_atoms)": 8.2, "volume_at_300_K_with_vibrations_by_PBEsol_in_Å³_per_atom": "5.93 (and 5.86 without them)", "mean_linear_thermal_expansion_at_300_K_in_the_full_quasi-harmonic_approximation_by_PBEsol_in_10⁻⁶/K": 1.8, "share_of_the_positive_part_of_the_expansion_at_300_K_that_modes_with_a_negative_Grüneisen_parameter_cancel_by_PBEsol_in_%": 0}, "structure": {"cell": {"a": 3.61}, "sites": [["B", "4a", 0, 0, 0], ["N", "4c", 0.25, 0.25, 0.25]], "relaxed_in": "r²SCAN", "starting_structure": "a measured one from the Crystallography Open Database"}, "notes_on_the_results": {"notes": ["Thermal expansion, quasi-harmonic to first order, in the DFT code with PBEsol, after relaxing the crystal again in that method, to 5.86 Å³ per atom. The phonons are frozen waves at 5 special wavevectors, in supercells of up to 8 atoms, with the crystal pulled and pushed by up to 0.8%. The wavevectors were chosen by the learned potentials PET-OMAD and PET-MAD, which give 1.9 and 1.8 × 10⁻⁶/K for the mean coefficient, on structures that the potentials relaxed and DFT didn't. In our tests such a set typically missed a denser one's mean coefficient by 1%, and one time in ten by 4%.", "At 300 K the mean linear coefficient is 1.8 × 10⁻⁶/K. The mean coefficient is 0.6 at 200 K, 2.9 at 400 K, 3.7 at 500 K, 4.7 at 700 K, 5.4 at 1000 K and 5.8 at 1300 K, and averages 4.2 from 300 to 1000 K. The modes and the stiffness are kept as at 0 K, so a real crystal's coefficient usually rises further when hot. At 100 K these wavevectors give 0.0, which may be far off, since they stand poorly for the lowest modes.", "At 300 K the coefficient is the mean Grüneisen parameter, 0.87, times the heat capacity, 2.30 J/(K cm³), over three times the bulk modulus, 372.6 GPa by Reuss's bound, all at the volume that zero-point motion gives at 0 K. The first two multiply to the thermal pressure coefficient, by which the pressure rises at fixed volume: 1.99 MPa/K. The full quasi-harmonic approximation, which lets the crystal soften as it swells and here, as a simplification, takes each frequency as a straight line in the strain, gives 1.8 × 10⁻⁶/K, and in insulators tends to overshoot.", "The lowest third of the modes, at 575 cm⁻¹ on average and with 56% of their kinetic energy on N, have a Grüneisen parameter of 0.63, and add 0.7 × 10⁻⁶/K to the mean coefficient. For the middle third (887 cm⁻¹, 50% on B) those are 1.14 and 0.6, and for the highest (1061 cm⁻¹, 55% on B) 1.21 and 0.4. In our test, a finer set of wavevectors typically moved such a parameter by under 0.1, but by up to 0.4, and a frequency by up to 6%. No mode at these wavevectors has a negative Grüneisen parameter.", "Zero-point motion changes the static crystal's volume by +1.19%, and warming to 300 K by a further +0.04%, which makes 5.93 Å³ per atom. That takes the bulk modulus from the static crystal's 386.0 GPa to 372.2. The heat capacity at 300 K is 8.2 J/(K·mol of atoms) at constant volume, and 8.2 at constant pressure.", "The calculated modes' frequencies follow, in cm⁻¹ at the volume of 0 K, with each one's Grüneisen parameter under an even pressure in brackets. At q = (1/4, 1/4, 1/4), which stands for 12.5% of the zone: 2 × 347 (0.43), 620 (1.18), 2 × 1001 (1.32), 1228 (0.90). At q = (1/2, 0, 0), which stands for 12.5% of the zone: 2 × 466 (0.84), 640 (0.96), 2 × 982 (1.31), 1240 (0.93). At q = (3/4, 1/4, 1/4), which stands for 37.5% of the zone: 595 (0.43), 709 (0.75), 869 (0.98), 936 (1.53), 975 (1.46), 1111 (0.89). At q = (1/2, 1/2, 0), which stands for 25.0% of the zone: 523 (0.28), 680 (0.88), 773 (1.08), 951 (1.50), 1009 (1.34), 1127 (0.89). At W, which stands for 12.5% of the zone: 770 (0.70), 798 (0.58), 861 (1.08), 957 (1.50), 965 (0.97), 991 (1.41). Here q is in the reciprocal axes of the conventional cell.", "In DFT the crystal is stable at the wavevectors that were calculated, near the volume that zero-point motion gives it, and hasn't been tested elsewhere. It is stable throughout the zone in the learned potentials PET-OMAD, PET-MAD and PET-OMat, on structures that the potentials relaxed and DFT didn't. Left out are defects, melting and other changes of phase, and any anharmonicity beyond the modes' shift with strain."], "on_the_method": {"caveats": ["The modes and the stiffness are kept as at 0 K, so a real crystal's coefficient usually rises further when hot. At 100 K these wavevectors give 0.0, which may be far off, since they stand poorly for the lowest modes.", "The wavevectors were chosen by the learned potentials PET-OMAD and PET-MAD, which give 1.9 and 1.8 × 10⁻⁶/K for the mean coefficient, on structures that the potentials relaxed and DFT didn't. In our tests such a set typically missed a denser one's mean coefficient by 1%, and one time in ten by 4%.", "For the middle third (887 cm⁻¹, 50% on B) those are 1.14 and 0.6, and for the highest (1061 cm⁻¹, 55% on B) 1.21 and 0.4. In our test, a finer set of wavevectors typically moved such a parameter by under 0.1, but by up to 0.4, and a frequency by up to 6%."]}}, "run_times": {"this_calculation": ["PBEsol single point, 28 runs: from 1 s (2 atoms, 12×12×12 k-mesh) to 9 s (8 atoms, 216 k-points) on 4 vCPUs (Intel Xeon), summing to 2.1 min.", "PBEsol relaxation (2 atoms, 9×9×9 k-mesh, 4 steps): 3 s on 4 vCPUs (Intel Xeon).", "The learned potential PET-OMAD, relaxation, and quasi-harmonic phonons in supercells (2-atom unit cell): 27 s on 4 vCPUs (AMD EPYC).", "The learned potential PET-MAD, relaxation, and quasi-harmonic phonons in supercells (2-atom unit cell): 28 s on 4 vCPUs (AMD EPYC).", "The learned potential PET-OMat, relaxation, and quasi-harmonic phonons in supercells (2-atom unit cell): 25 s on 4 vCPUs (AMD EPYC).", "Together these used 14 vCPU-minutes."]}}